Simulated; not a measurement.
{"material": "amorphous SiO₂/largely crystalline HfO₂ with an oxide layer of 50% Dy and 50% Ta", "family": "dipole layers between amorphous silica and largely crystalline hafnia", "design": {"dopant": "Ta", "codopant": "Dy", "share": 50}, "added_cations_1e14_per_cm2": {"Dy": 3.63, "Ta": 3.63}, "method": "Learned potentials made this structure. NEP89 quenched the two films, and PET-MAD relaxed them, and then, with every mass set to 25 u, melted the middle of the stack at 5000 K, held it at 3200 K for 4.5 ps, cooled it to 1400 K in 9 ps and then to 100 K, and relaxed it. r²SCAN in our DFT code at 500 eV (PAW, Γ point, dipole correction) then relaxed it for up to 12 steps, towards 0.12 eV/Å. Atoms tagged 0 stayed where the potentials put them, and those tagged 2 moved as one body. The undoped stacks' and crystalline oxides' values were calculated beforehand in our DFT code, with the same PAW files. A threshold shift is the vacuum step of a blank, which is the same stack with a layer of HfO₂, less this stack's. The learned potential is poor for open 4f shells, so it melted Y in place of Dy, and only the DFT relaxation tells the two apart. There Dy is trivalent, with its 4f electrons held in the core, so their levels are left out of the gap.", "check_against_measurements": "This method missed its check: for six elements, differences between mean shifts were 0.32 V off, where 0.25 was allowed and predicting no change gives 0.44. That supports a large change's direction, and not its size. The other quantities are unchecked. Measured with Dy alone, in other stacks: about −0.25 V from a 1 nm cap, of which an unknown share reached the interface (Van Elshocht et al., Journal of Vacuum Science and Technology B 27, 209, 2009).", "limits": "There is no silicon channel, gate metal or fixed charge, and the layer was put at the interface by hand. The potentials have no explicit long-range electrostatics. PET-MAD's energies favour large dipoles more than r²SCAN's do, so it probably exaggerates differences between layers. The slab's free faces can set its gap. The melt's height is fixed by an assumed volume for each oxide, which the added thickness mostly repeats.", "note": "This is one small glass. Its step scatters from glass to glass by 0.6 to 1.2 V, depending on the layer, so only the mean of many is a prediction. A state's shares are as our DFT code divides it among the atoms, and another division would give other shares.", "caution": "Some of these results are doubtful; see the notes after them.", "zero_of_the_shifts": "The blank only adds HfO₂ to HfO₂, which should shift nothing, yet its vacuum step lies 0.26 ± 0.05 V from that of the stack with no layer, for an unknown cause. So the zero of these shifts is unsure by about that much, and those from the blank were mostly more negative than the measured ones. This layer's mean shift is negative from the blank and positive from the stack with no layer, so the calculation doesn't show which way it moves a threshold.", "threshold_shift_of_all_cells_V": {"mean": -0.116, "standard_error": 0.074, "cells": 128, "mean_from_the_stack_with_no_layer": 0.149}, "r2SCAN": {"vacuum_step_hafnia_less_silica_eV": -1.334, "slab_gap_eV": 4.278, "highest_filled_state_shares": {"O": 0.96, "Si": 0.03, "Hf": 0.01, "Dy": 0.01, "Ta": 0.0}, "lowest_empty_state_shares": {"O": 0.37, "Si": 0.01, "Hf": 0.09, "Dy": 0.01, "Ta": 0.53}, "threshold_shift_V": -0.356, "largest_force_left_eV_per_angstrom": 0.084, "dopants": {"Dy": {"effective_coordination_number": 5.27, "oxygen_bond_angstrom": 2.268, "share_of_its_oxygens_on_Si": 0.42, "share_of_its_oxygens_on_Hf": 0.53}, "Ta": {"effective_coordination_number": 4.52, "oxygen_bond_angstrom": 1.909, "share_of_its_oxygens_on_Si": 0.18, "share_of_its_oxygens_on_Hf": 0.53}}, "Si_O_Si_bridges": 43, "oxygens_on_one_Si": 10, "O_O_bonds": 0}, "structure_from_the_learned_potentials": {"cell_angstrom": [10.5, 10.5, 29.0], "elements": "O O O O O O O O O Si O O Si Si O Si Si Si O O O O O O O Si O O O O O Si O O O O O O O O O O Si Si Si O Si O O O Si O O O Si Si O O Si Si Si O Si O Si Si O O Si O Si Si O Hf O O O O O O O Hf Hf O O O Hf Hf O Hf O O O Hf Hf O Hf O O O Hf O O O O O O Hf O O O O Hf O O Hf O Hf Hf O O O O Hf O Hf O O O O O Hf O Hf Hf O Hf Hf O Hf O Hf O O O O O O O O Dy O O Dy O Dy O Dy O O O O Ta Ta Ta O O Ta", "tags": "100100010010101110101101110110001101111000110010000000101110111110110000222121121221112121122211111112121211212221111122122112111222221221222122111111111111111111111111", "positions_angstrom": [[0.629, 2.06, 9.69], [7.977, 2.748, 6.632], [0.426, 9.484, 7.214], [3.599, 7.792, 14.148], [2.584, 2.646, 5.504], [4.185, 0.449, 5.966], [9.515, 9.741, 5.028], [1.698, 5.681, 9.706], [2.039, 4.202, 7.531], [7.746, 1.691, 7.828], [8.031, 8.099, 11.474], [6.371, 1.012, 7.371], [2.032, 1.403, 9.223], [0.568, 9.525, 5.588], [2.56, 0.822, 14.316], [5.331, 5.086, 9.471], [1.623, 6.464, 11.129], [9.56, 9.828, 8.002], [5.13, 0.897, 9.988], [1.297, 8.131, 5.09], [8.478, 6.116, 9.921], [2.179, 10.441, 9.882], [8.597, 4.931, 5.39], [6.844, 9.422, 9.673], [7.634, 2.099, 9.4], [0.435, 2.585, 11.234], [0.085, 3.268, 6.002], [3.137, 2.443, 9.744], [5.051, 3.812, 10.472], [8.351, 9.051, 7.247], [9.152, 0.88, 7.832], [5.559, 10.349, 6.624], [1.338, 1.591, 12.187], [0.339, 6.388, 12.105], [2.138, 6.81, 7.266], [1.843, 7.997, 10.671], [9.494, 9.346, 9.553], [2.917, 9.687, 12.339], [0.96, 4.017, 11.678], [9.245, 4.48, 7.974], [2.243, 1.184, 7.657], [7.773, 6.522, 7.342], [7.441, 6.579, 11.08], [3.461, 6.208, 13.7], [9.147, 3.828, 6.466], [1.614, 5.299, 5.208], [2.608, 1.965, 13.16], [8.038, 7.598, 5.005], [1.598, 0.23, 5.255], [6.657, 4.666, 8.601], [1.607, 3.85, 6.012], [4.051, 5.562, 8.524], [10.165, 6.702, 6.37], [6.602, 9.758, 5.484], [7.956, 1.861, 10.996], [1.216, 6.734, 5.931], [9.328, 2.59, 11.436], [6.768, 2.44, 11.885], [5.318, 9.844, 9.424], [2.69, 1.112, 6.087], [4.459, 2.264, 10.655], [2.822, 6.022, 12.203], [8.188, 9.433, 10.521], [4.286, 8.929, 10.254], [2.793, 9.276, 10.796], [8.066, 5.465, 8.522], [3.982, 2.082, 12.219], [8.239, 0.28, 11.376], [8.619, 6.443, 5.969], [5.19, 9.317, 7.856], [2.451, 5.576, 8.279], [8.099, 9.102, 5.635], [5.579, 3.938, 22.178], [4.11, 7.439, 23.565], [2.814, 2.192, 23.94], [7.27, 0.983, 18.196], [5.256, 9.188, 23.991], [4.631, 6.925, 19.2], [9.838, 3.029, 17.036], [8.109, 3.94, 21.988], [6.883, 5.597, 20.368], [6.696, 5.688, 22.469], [1.445, 2.191, 22.465], [4.21, 2.166, 20.042], [7.108, 7.267, 18.362], [6.743, 9.287, 16.962], [1.446, 9.19, 22.463], [0.502, 2.142, 18.482], [0.007, 2.188, 23.992], [3.169, 0.391, 19.935], [1.669, 7.596, 18.262], [2.815, 9.193, 23.938], [2.813, 5.694, 23.939], [4.109, 0.438, 23.568], [8.259, 3.995, 19.909], [4.149, 9.144, 20.204], [2.9, 3.817, 19.807], [8.662, 0.811, 15.328], [4.311, 2.022, 16.718], [4.266, 8.716, 17.227], [5.603, 8.796, 18.813], [2.86, 7.44, 21.981], [1.632, 9.306, 20.267], [5.254, 5.688, 23.99], [0.66, 8.784, 13.844], [8.064, 5.691, 23.944], [6.928, 2.199, 20.358], [5.689, 2.204, 18.592], [0.329, 3.941, 22.179], [7.022, 9.29, 20.25], [0.33, 7.441, 22.178], [0.008, 9.19, 23.991], [9.36, 7.44, 23.571], [9.908, 0.485, 18.238], [10.302, 3.044, 14.158], [5.885, 5.6, 18.31], [9.409, 5.61, 19.658], [0.89, 4.713, 13.586], [4.108, 3.938, 23.569], [8.11, 0.44, 21.986], [9.52, 8.897, 19.51], [8.066, 2.192, 23.945], [8.111, 7.439, 21.986], [0.631, 9.252, 18.219], [2.096, 5.627, 20.322], [6.697, 2.19, 22.47], [5.129, 5.868, 16.504], [1.651, 2.198, 20.285], [2.025, 0.516, 18.218], [2.859, 0.44, 21.982], [5.581, 0.44, 22.178], [9.362, 0.438, 23.569], [0.331, 0.44, 22.174], [1.445, 5.692, 22.465], [2.804, 7.497, 19.846], [5.256, 2.189, 23.995], [6.697, 9.19, 22.468], [8.384, 0.501, 19.704], [5.583, 7.439, 22.177], [9.359, 3.939, 23.572], [8.065, 9.192, 23.943], [8.413, 7.288, 19.902], [2.857, 3.94, 21.984], [0.007, 5.69, 23.993], [2.397, 5.628, 14.796], [4.75, 0.276, 18.44], [7.675, 5.846, 12.484], [4.443, 4.148, 18.51], [7.73, 8.429, 14.663], [9.993, 5.679, 14.549], [5.44, 7.902, 15.523], [2.098, 9.649, 16.108], [7.038, 3.874, 18.273], [3.406, 4.08, 16.3], [4.644, 10.017, 15.101], [9.427, 7.33, 13.48], [5.93, 6.287, 10.483], [6.452, 4.157, 13.119], [2.533, 3.316, 14.062], [1.951, 3.567, 17.987], [9.503, 2.375, 19.846], [4.911, 5.549, 13.792], [2.337, 9.376, 14.15], [8.29, 9.57, 16.017], [9.031, 2.68, 15.396], [7.472, 3.545, 14.93], [9.775, 8.754, 16.7], [3.766, 0.062, 16.612]]}, "structure_after_r2SCAN": {"cell_angstrom": [10.5, 10.5, 29.0], "elements": "O O O O O O O O O Si O O Si Si O Si Si Si O O O O O O O Si O O O O O Si O O O O O O O O O O Si Si Si O Si O O O Si O O O Si Si O O Si Si Si O Si O Si Si O O Si O Si Si O Hf O O O O O O O Hf Hf O O O Hf Hf O Hf O O O Hf Hf O Hf O O O Hf O O O O O O Hf O O O O Hf O O Hf O Hf Hf O O O O Hf O Hf O O O O O Hf O Hf Hf O Hf Hf O Hf O Hf O O O O O O O O Dy O O Dy O Dy O Dy O O O O Ta Ta Ta O O Ta", "tags": "100100010010101110101101110110001101111000110010000000101110111110110000222121121221112121122211111112121211212221111122122112111222221221222122111111111111111111111111", "positions_angstrom": [[0.625, 2.063, 9.666], [7.977, 2.748, 6.632], [0.426, 9.484, 7.214], [3.468, 7.797, 13.925], [2.584, 2.646, 5.504], [4.185, 0.449, 5.966], [9.515, 9.741, 5.028], [1.612, 5.695, 9.65], [2.039, 4.202, 7.531], [7.746, 1.691, 7.828], [8.06, 8.048, 11.496], [6.371, 1.012, 7.371], [2.025, 1.388, 9.219], [0.568, 9.525, 5.588], [2.543, 0.783, 14.302], [5.327, 5.076, 9.467], [1.516, 6.449, 11.08], [9.56, 9.828, 8.002], [5.132, 0.8, 10.023], [1.297, 8.131, 5.09], [8.485, 6.091, 9.928], [2.07, 10.385, 9.785], [8.597, 4.931, 5.39], [6.781, 9.263, 9.723], [7.606, 2.095, 9.386], [0.386, 2.545, 11.209], [0.085, 3.268, 6.002], [3.171, 2.349, 9.797], [5.041, 3.794, 10.459], [8.351, 9.051, 7.247], [9.152, 0.88, 7.832], [5.559, 10.349, 6.624], [1.32, 1.569, 12.158], [0.286, 6.341, 12.133], [2.138, 6.81, 7.266], [1.695, 8.009, 10.697], [9.456, 9.322, 9.544], [2.895, 9.81, 12.208], [0.887, 3.991, 11.629], [9.245, 4.48, 7.974], [2.243, 1.184, 7.657], [7.773, 6.522, 7.342], [7.451, 6.548, 11.086], [3.356, 6.211, 13.504], [9.147, 3.828, 6.466], [1.614, 5.299, 5.208], [2.589, 1.93, 13.13], [8.038, 7.598, 5.005], [1.598, 0.23, 5.255], [6.657, 4.666, 8.601], [1.607, 3.85, 6.012], [4.051, 5.562, 8.524], [10.165, 6.702, 6.37], [6.602, 9.758, 5.484], [7.904, 1.804, 10.968], [1.216, 6.734, 5.931], [9.278, 2.518, 11.418], [6.646, 2.358, 11.782], [5.28, 9.758, 9.44], [2.69, 1.112, 6.087], [4.521, 2.202, 10.69], [2.81, 6.003, 11.996], [8.157, 9.372, 10.52], [4.176, 8.839, 10.175], [2.7, 9.253, 10.714], [8.066, 5.465, 8.522], [3.998, 2.095, 12.256], [8.161, 0.23, 11.352], [8.619, 6.443, 5.969], [5.19, 9.317, 7.856], [2.451, 5.576, 8.279], [8.099, 9.102, 5.635], [5.565, 3.871, 21.775], [4.095, 7.372, 23.162], [2.8, 2.125, 23.537], [7.315, 0.894, 17.763], [5.242, 9.121, 23.588], [4.59, 6.851, 18.844], [9.699, 3.118, 16.911], [8.095, 3.873, 21.585], [6.874, 5.502, 19.971], [6.682, 5.621, 22.066], [1.431, 2.125, 22.062], [4.198, 2.098, 19.658], [7.088, 7.19, 17.998], [6.62, 9.196, 16.689], [1.432, 9.123, 22.06], [0.486, 2.102, 18.142], [-0.007, 2.121, 23.589], [3.15, 0.334, 19.543], [1.58, 7.504, 17.876], [2.8, 9.126, 23.535], [2.799, 5.628, 23.536], [4.095, 0.372, 23.165], [8.273, 3.912, 19.494], [4.106, 9.087, 19.843], [2.896, 3.757, 19.437], [8.491, 0.954, 15.107], [4.353, 2.004, 16.385], [4.158, 8.68, 16.904], [5.553, 8.71, 18.469], [2.845, 7.373, 21.578], [1.6, 9.268, 19.831], [5.24, 5.621, 23.588], [0.527, 8.786, 13.574], [8.05, 5.624, 23.542], [6.921, 2.102, 19.945], [5.68, 2.135, 18.208], [0.315, 3.874, 21.776], [6.999, 9.225, 19.867], [0.316, 7.374, 21.775], [-0.006, 9.123, 23.588], [9.346, 7.373, 23.168], [9.925, 0.44, 17.856], [10.226, 2.955, 14.041], [5.884, 5.534, 17.973], [9.394, 5.538, 19.267], [0.762, 4.657, 13.537], [4.094, 3.871, 23.166], [8.095, 0.373, 21.583], [9.483, 8.831, 19.066], [8.051, 2.125, 23.543], [8.097, 7.372, 21.584], [0.635, 9.199, 17.746], [2.071, 5.566, 19.929], [6.682, 2.124, 22.068], [5.065, 5.852, 16.211], [1.642, 2.135, 19.906], [2.041, 0.512, 17.801], [2.845, 0.374, 21.579], [5.567, 0.374, 21.776], [9.348, 0.372, 23.166], [0.316, 0.373, 21.772], [1.43, 5.625, 22.062], [2.752, 7.438, 19.437], [5.242, 2.122, 23.592], [6.683, 9.123, 22.065], [8.386, 0.418, 19.32], [5.569, 7.372, 21.774], [9.345, 3.872, 23.169], [8.051, 9.126, 23.54], [8.41, 7.223, 19.502], [2.842, 3.874, 21.581], [-0.008, 5.624, 23.59], [2.293, 5.644, 14.596], [4.751, 0.221, 18.069], [7.652, 5.792, 12.481], [4.451, 4.087, 18.185], [7.615, 8.596, 14.399], [9.845, 5.556, 14.543], [5.39, 7.888, 15.213], [2.008, 9.502, 15.858], [7.025, 3.792, 17.875], [3.429, 4.084, 16.026], [4.678, 10.007, 14.82], [9.334, 7.297, 13.535], [5.934, 6.255, 10.5], [6.291, 4.151, 12.952], [2.46, 3.282, 14.021], [1.95, 3.507, 17.63], [9.5, 2.273, 19.538], [4.818, 5.592, 13.626], [2.197, 9.329, 13.934], [8.15, 9.704, 15.797], [8.89, 2.802, 15.261], [7.332, 3.646, 14.734], [9.673, 8.778, 16.261], [3.726, 0.059, 16.273]]}, "notes_on_the_results": {"known_limit": "Where our DFT code holds a lanthanide's 4f shell in the core, it uses pslibrary's PAW files with an added f projector. That projector was set by agreement with VASP, so a repeat in VASP isn't wholly independent. "}, "run_times": ["melt and quench of 2 cells with the learned potential PET-MAD, 64 runs (168 atoms): 2,017 to 6,355 s each on 4 vCPUs (AMD EPYC, Intel Xeon).", "r²SCAN relaxation in our DFT code, 128 runs (168 atoms): 111 to 1,017 s each on 16 vCPUs (AMD EPYC, Intel Xeon).", "HSE06 single point in our DFT code, 4 runs (168 atoms): 610 to 1,222 s each on 16 vCPUs (AMD EPYC, Intel Xeon)."]}